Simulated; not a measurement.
{"material": "amorphous SiO₂/largely crystalline HfO₂ with an oxide layer of 50% Al and 50% Ca, at 3.6×10¹⁴ cations/cm²", "family": "thinner and thicker dipole layers between amorphous silica and largely crystalline hafnia", "design": {"dopant": "Al", "codopant": "Ca", "share": 50, "cations": 4}, "added_cations_1e14_per_cm2": {"Al": 1.81, "Ca": 1.81}, "method": "Learned potentials made this structure. NEP89 quenched the two films, and PET-MAD relaxed them, and then, with every mass set to 25 u, melted the middle of the stack at 5000 K, held it at 3200 K for 4.5 ps, cooled it to 1400 K in 9 ps and then to 100 K, and relaxed it. r²SCAN at 500 eV (PAW, Γ point, dipole correction) then relaxed it for up to 12 steps, towards 0.12 eV/Å. Atoms tagged 0 stayed where the potentials put them, and those tagged 2 moved as one body. The undoped stacks' and crystalline oxides' values were calculated beforehand in the DFT code, with the same PAW files. A threshold shift is the vacuum step of a blank, which is the same stack with a layer of HfO₂, less this stack's. The blank's layer has as many cations as this one. What HSE06 adds to the blank is taken from a blank with eight. No cell was tested for whether bonds still join the silica to the hafnia.", "check_against_measurements": "At this dose the method failed its check. With La, Al and Y, mean shifts from the blank were 0.165 V off, where predicting no shift gives 0.166, though the three came out in the measured order. From the stack with no layer, which wasn't the check's zero, they were 0.05 V off. The measured values were interpolated or scaled from other doses, and the other elements and quantities are unchecked at this one. Measured with Al alone, in other stacks: +40 mV for each 10¹⁴/cm² (Suarez-Segovia et al., IEEE Electron Device Letters), and +0.12 V for 0.56 nm of its oxide (Zheng et al., IEEE Transactions on Electron Devices, 2022). No measured shift was compared for Ca.", "limits": "There is no silicon channel, gate metal or fixed charge, and the layer was put at the interface by hand. The potentials have no explicit long-range electrostatics. PET-MAD's energies favour large dipoles more than r²SCAN's do, so it probably exaggerates differences between layers. The slab's free faces can set its gap. The melt's height is fixed by an assumed volume for each oxide, which the added thickness mostly repeats.", "note": "This is one small glass. Its step scatters from glass to glass by 0.6 to 1.2 V, depending on the layer, so only the mean of many is a prediction. A state's shares are as the DFT code divides it among the atoms, and another division would give other shares.", "zero_of_the_shifts": "The blank only adds HfO₂ to HfO₂, which should shift nothing, yet its vacuum step lies 0.21 ± 0.05 V from that of the stack with no layer, for an unknown cause. So the zero of these shifts is unsure by about that much, and those from the blank were mostly more negative than the measured ones.", "threshold_shift_of_all_cells_V": {"mean": -0.305, "standard_error": 0.076, "cells": 128, "mean_from_the_stack_with_no_layer": -0.091}, "r2SCAN": {"vacuum_step_hafnia_less_silica_eV": -2.259, "slab_gap_eV": 2.94, "highest_filled_state_shares": {"O": 0.94, "Si": 0.04, "Hf": 0.0, "Al": 0.0, "Ca": 0.01}, "lowest_empty_state_shares": {"O": 0.45, "Si": 0.0, "Hf": 0.51, "Al": 0.04, "Ca": 0.0}, "threshold_shift_V": 1.036, "largest_force_left_eV_per_angstrom": 0.118, "dopants": {"Al": {"effective_coordination_number": 3.85, "oxygen_bond_angstrom": 1.78, "share_of_its_oxygens_on_Si": 0.25, "share_of_its_oxygens_on_Hf": 0.88}, "Ca": {"effective_coordination_number": 4.98, "oxygen_bond_angstrom": 2.311, "share_of_its_oxygens_on_Si": 0.5, "share_of_its_oxygens_on_Hf": 0.67}}, "Si_O_Si_bridges": 42, "oxygens_on_one_Si": 12, "O_O_bonds": 0}, "structure_from_the_learned_potentials": {"cell_angstrom": [10.5, 10.5, 28.0], "elements": "O O Si O Si O Si O O O O Si O Si O O Si O O O O O O Si O O O O Si O O O Si Si Si O O Si O O Si O Si O O Si Si O O Si O Si Si O Si Si O O O O O O O O O O O Si O O Si Si Hf O O Hf O Hf Hf O O O O O O Hf O Hf O O O O O Hf Hf O Hf Hf O O Hf Hf O O Hf Hf Hf O O Hf O Hf O O O O O O Hf Hf O O O Hf O Hf O O O O O O O O O O O O Hf O O O Hf Hf O Al O Ca O Ca O Al O", "tags": "111000110001001010101111110011110111101001001100010100001011100110110101222222112212222211212222122111211211212111222212121211211121111121121121111111111", "positions_angstrom": [[6.924, 2.715, 10.645], [3.163, 5.704, 10.166], [0.408, 5.853, 13.571], [10.055, 2.446, 9.223], [4.059, 4.326, 6.273], [10.076, 6.903, 8.064], [2.224, 6.7, 11.011], [7.231, 0.535, 12.016], [9.13, 8.247, 6.186], [6.52, 6.773, 8.028], [8.006, 0.011, 6.118], [4.31, 8.862, 10.942], [5.602, 4.932, 6.207], [1.937, 6.441, 5.965], [1.169, 7.394, 10.009], [5.473, 0.71, 6.855], [6.165, 5.748, 12.268], [7.048, 4.171, 8.26], [6.964, 4.692, 13.261], [9.766, 10.467, 7.971], [9.186, 0.37, 10.432], [5.548, 8.173, 10.156], [3.517, 9.713, 9.807], [3.374, 0.814, 9.73], [4.695, 3.667, 9.722], [10.132, 7.146, 14.106], [3.003, 5.303, 5.427], [2.064, 6.485, 7.59], [8.76, 10.434, 11.919], [6.536, 5.217, 10.728], [1.888, 3.612, 9.52], [1.608, 5.48, 14.652], [3.913, 1.186, 6.699], [8.398, 7.413, 11.566], [6.282, 3.94, 9.742], [4.598, 9.687, 12.345], [1.543, 6.088, 12.337], [9.46, 9.825, 6.481], [6.968, 7.14, 12.346], [7.665, 1.368, 8.312], [1.809, 9.397, 6.222], [8.091, 7.706, 9.97], [6.841, 5.403, 7.204], [6.835, 9.361, 8.231], [9.764, 1.443, 16.771], [0.906, 2.542, 10.263], [6.793, 7.977, 9.086], [0.389, 10.054, 5.697], [3.007, 0.001, 5.99], [3.616, 9.624, 13.681], [3.948, 2.685, 5.98], [3.276, 4.363, 9.307], [1.074, 7.456, 8.425], [0.328, 6.162, 5.66], [9.141, 1.09, 8.987], [9.542, 6.713, 6.538], [2.131, 10.213, 13.196], [3.537, 4.511, 7.753], [4.793, 1.217, 10.539], [4.192, 10.489, 14.944], [9.404, 6.199, 11.734], [3.166, 1.264, 8.145], [1.465, 8.93, 7.785], [0.29, 2.963, 11.641], [3.229, 7.826, 11.51], [2.218, 7.992, 5.46], [0.965, 1.462, 14.852], [6.042, 1.586, 11.552], [8.254, 5.712, 6.424], [1.962, 1.268, 10.394], [6.946, 0.243, 7.361], [0.751, 0.13, 13.914], [9.846, 8.83, 22.136], [2.843, 2.333, 20.567], [8.092, 4.737, 22.563], [8.095, 0.923, 21.048], [9.841, 2.335, 20.564], [4.594, 0.923, 21.051], [6.252, 3.308, 14.45], [3.511, 6.549, 16.397], [2.843, 7.58, 20.551], [1.094, 9.975, 22.568], [8.113, 6.533, 18.95], [8.098, 9.979, 22.568], [9.845, 5.053, 20.748], [6.345, 8.832, 22.14], [6.343, 10.307, 20.758], [1.096, 6.168, 21.031], [8.098, 2.553, 14.636], [8.13, 3.705, 18.594], [4.591, 9.978, 22.573], [6.37, 0.985, 16.866], [9.85, 7.581, 20.548], [2.845, 3.586, 22.149], [6.344, 3.589, 22.144], [8.092, 2.293, 22.52], [2.769, 2.681, 18.577], [9.843, 3.587, 22.146], [9.846, 10.307, 20.752], [10.006, 4.484, 13.724], [4.428, 0.204, 16.921], [9.988, 2.921, 14.974], [4.596, 2.291, 22.524], [4.504, 6.655, 18.758], [6.36, 7.593, 18.46], [1.095, 0.922, 21.046], [9.924, 2.796, 18.411], [1.186, 3.831, 18.697], [1.094, 7.532, 22.506], [9.488, 8.078, 18.547], [1.095, 4.731, 22.564], [3.393, 6.154, 14.286], [10.216, 9.727, 17.832], [4.581, 4.564, 15.063], [6.344, 5.054, 20.743], [8.097, 7.538, 22.502], [6.34, 2.334, 20.564], [2.846, 5.051, 20.75], [4.909, 5.128, 16.971], [8.095, 6.172, 21.029], [4.634, 5.796, 12.693], [4.596, 4.735, 22.564], [6.423, 6.4, 16.885], [2.844, 8.829, 22.138], [1.111, 1.237, 18.823], [8.232, 0.084, 17.04], [1.09, 2.288, 22.521], [4.525, 3.762, 18.403], [8.085, 1.203, 18.897], [5.528, 2.23, 12.946], [6.346, 7.584, 20.55], [5.086, 8.883, 17.53], [2.834, 1.559, 16.888], [3.436, 8.115, 14.21], [9.907, 0.434, 13.024], [10.041, 3.915, 16.627], [4.598, 7.538, 22.502], [8.411, 9.271, 15.63], [6.465, 2.509, 18.376], [2.844, 10.306, 20.755], [7.766, 9.063, 18.375], [4.608, 1.181, 18.857], [4.595, 6.17, 21.029], [1.156, 0.282, 16.889], [2.629, 9.363, 17.333], [9.804, 8.227, 15.382], [9.836, 7.181, 16.864], [8.377, 5.304, 16.954], [8.845, 8.859, 12.151], [8.901, 4.065, 11.746], [6.407, 3.658, 16.586], [3.596, 7.863, 17.558], [0.537, 9.561, 15.183]]}, "structure_after_r2SCAN": {"cell_angstrom": [10.5, 10.5, 28.0], "elements": "O O Si O Si O Si O O O O Si O Si O O Si O O O O O O Si O O O O Si O O O Si Si Si O O Si O O Si O Si O O Si Si O O Si O Si Si O Si Si O O O O O O O O O O O Si O O Si Si Hf O O Hf O Hf Hf O O O O O O Hf O Hf O O O O O Hf Hf O Hf Hf O O Hf Hf O O Hf Hf Hf O O Hf O Hf O O O O O O Hf Hf O O O Hf O Hf O O O O O O O O O O O O Hf O O O Hf Hf O Al O Ca O Ca O Al O", "tags": "111000110001001010101111110011110111101001001100010100001011100110110101222222112212222211212222122111211211212111222212121211211121111121121121111111111", "positions_angstrom": [[6.935, 2.71, 10.612], [3.182, 5.745, 10.09], [0.434, 5.836, 13.48], [10.055, 2.446, 9.223], [4.059, 4.326, 6.273], [10.076, 6.903, 8.064], [2.243, 6.708, 10.956], [7.234, 0.511, 11.965], [9.13, 8.247, 6.186], [6.52, 6.773, 8.028], [8.006, 0.011, 6.118], [4.321, 8.839, 10.885], [5.602, 4.932, 6.207], [1.937, 6.441, 5.965], [1.156, 7.412, 10.01], [5.473, 0.71, 6.855], [6.222, 5.773, 12.209], [7.048, 4.171, 8.26], [6.988, 4.683, 13.185], [9.766, 10.467, 7.971], [9.209, 0.362, 10.414], [5.551, 8.118, 10.141], [3.536, 9.691, 9.753], [3.379, 0.791, 9.705], [4.698, 3.682, 9.748], [10.198, 7.176, 13.928], [3.003, 5.303, 5.427], [2.064, 6.485, 7.59], [8.769, 10.434, 11.889], [6.593, 5.228, 10.679], [1.897, 3.618, 9.573], [1.599, 5.452, 14.586], [3.913, 1.186, 6.699], [8.468, 7.425, 11.511], [6.286, 3.942, 9.726], [4.656, 9.666, 12.263], [1.619, 6.033, 12.283], [9.46, 9.825, 6.481], [7.063, 7.138, 12.323], [7.665, 1.368, 8.312], [1.809, 9.397, 6.222], [8.114, 7.752, 9.942], [6.841, 5.403, 7.204], [6.835, 9.361, 8.231], [9.826, 1.458, 16.533], [0.916, 2.512, 10.267], [6.793, 7.977, 9.086], [0.389, 10.054, 5.697], [3.007, 0.001, 5.99], [3.639, 9.62, 13.56], [3.948, 2.685, 5.98], [3.282, 4.362, 9.304], [1.074, 7.456, 8.425], [0.328, 6.162, 5.66], [9.141, 1.09, 8.987], [9.542, 6.713, 6.538], [2.184, 10.229, 13.018], [3.537, 4.511, 7.753], [4.816, 1.194, 10.467], [4.225, 10.517, 14.784], [9.475, 6.204, 11.598], [3.166, 1.264, 8.145], [1.465, 8.93, 7.785], [0.288, 2.89, 11.66], [3.224, 7.838, 11.476], [2.218, 7.992, 5.46], [1.072, 1.487, 14.684], [6.052, 1.564, 11.486], [8.254, 5.712, 6.424], [1.969, 1.24, 10.377], [6.946, 0.243, 7.361], [0.824, 0.161, 13.756], [9.897, 8.894, 21.897], [2.894, 2.397, 20.328], [8.142, 4.801, 22.324], [8.146, 0.987, 20.809], [9.892, 2.399, 20.325], [4.644, 0.987, 20.812], [6.26, 3.288, 14.328], [3.527, 6.566, 16.227], [2.894, 7.644, 20.312], [1.145, 10.039, 22.329], [8.159, 6.587, 18.714], [8.148, 10.043, 22.33], [9.896, 5.117, 20.509], [6.396, 8.896, 21.901], [6.394, 10.371, 20.52], [1.147, 6.232, 20.792], [8.105, 2.508, 14.46], [8.187, 3.761, 18.385], [4.642, 10.042, 22.334], [6.406, 1.057, 16.633], [9.9, 7.645, 20.309], [2.896, 3.65, 21.91], [6.395, 3.653, 21.905], [8.143, 2.357, 22.281], [2.803, 2.75, 18.345], [9.894, 3.651, 21.907], [9.897, 10.371, 20.513], [9.97, 4.52, 13.597], [4.483, 0.25, 16.737], [10.008, 2.876, 14.733], [4.647, 2.355, 22.285], [4.566, 6.701, 18.542], [6.416, 7.642, 18.214], [1.146, 0.986, 20.807], [9.964, 2.835, 18.164], [1.218, 3.889, 18.444], [1.145, 7.596, 22.268], [9.527, 8.129, 18.308], [1.146, 4.795, 22.325], [3.372, 6.154, 14.143], [10.264, 9.776, 17.632], [4.57, 4.558, 14.914], [6.395, 5.118, 20.504], [8.148, 7.602, 22.263], [6.391, 2.398, 20.325], [2.897, 5.115, 20.511], [4.954, 5.178, 16.78], [8.146, 6.236, 20.79], [4.689, 5.862, 12.599], [4.647, 4.799, 22.326], [6.469, 6.449, 16.646], [2.895, 8.893, 21.9], [1.16, 1.294, 18.609], [8.268, 0.143, 16.778], [1.141, 2.352, 22.282], [4.567, 3.806, 18.214], [8.138, 1.249, 18.654], [5.503, 2.212, 12.859], [6.397, 7.648, 20.311], [5.136, 8.91, 17.275], [2.894, 1.594, 16.693], [3.417, 8.132, 14.125], [9.925, 0.474, 12.967], [10.045, 3.9, 16.376], [4.649, 7.602, 22.263], [8.478, 9.332, 15.386], [6.523, 2.565, 18.163], [2.895, 10.37, 20.516], [7.807, 9.11, 18.094], [4.671, 1.222, 18.651], [4.646, 6.234, 20.79], [1.218, 0.316, 16.694], [2.679, 9.402, 17.174], [9.864, 8.282, 15.168], [9.88, 7.234, 16.64], [8.43, 5.347, 16.684], [8.911, 8.865, 12.121], [8.93, 4.088, 11.584], [6.468, 3.73, 16.415], [3.644, 7.908, 17.34], [0.621, 9.581, 15.011]]}, "run_times": ["melt and quench of 2 cells with the learned potential PET-MAD, 64 runs (153 atoms): 3,004 to 7,152 s each on 4 vCPUs (AMD EPYC).", "r²SCAN relaxation, 128 runs (153 atoms): 80 to 699 s each on 16 vCPUs (AMD EPYC, Intel Xeon).", "HSE06 single point, 4 runs (153 atoms): 375 to 753 s each on 16 vCPUs (AMD EPYC, Intel Xeon)."]}